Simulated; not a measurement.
{"formula": "Nb12Pd3In", "space_group": "Pmmm", "property": "plasma frequency and Fermi velocity", "method": {"name": "r²SCAN", "program": "The DFT code and BoltzTraP2 26.3.1", "known_error": "In our tests on 28 metals, its plasma frequencies missed the measured ones by 13% in the median and were mostly too high, most of all in the magnets Fe and FeSn, at 1.7 and 2.6 times the measured."}, "notes": ["BoltzTraP2 interpolated the bands from 2197 irreducible k-points. The sums over the Fermi surface are at 300 K, without spin–orbit coupling. The plasma frequency is Drude's, unscreened. All electrons are taken to have one mean free path λ, which isn't calculated. Correlations that make electrons heavier are left out."], "values": {"plasma_frequency_eV": 2.42, "rms_fermi_velocity_1e5_m_per_s": 1.77, "resistivity_times_mean_free_path_1e-16_ohm_m2": 17.1, "lowest_plasma_frequency_eV": 2.02, "highest_plasma_frequency_eV": 2.77, "resistivity_times_mean_free_path_along_best_axis_1e-16_ohm_m2": 13.7, "resistivity_times_mean_free_path_along_worst_axis_1e-16_ohm_m2": 21.8}, "structure": {"cell": {"a": 5.193, "b": 5.197, "c": 10.463}, "sites": [["Nb", "2i", 0.2487, 0, 0], ["Nb", "2j", 0.2415, 0, 0.5], ["Nb", "2r", 0, 0.5, 0.1198], ["Nb", "2r", 0, 0.5, 0.3658], ["Nb", "4v", 0.5, 0.247, 0.2479], ["Pd", "1f", 0.5, 0.5, 0], ["Pd", "2q", 0, 0, 0.246], ["In", "1h", 0.5, 0.5, 0.5]], "relaxed_in": "r²SCAN", "starting_structure": "a calculated one, made by putting other elements into a structure from the Materials Project or the Crystallography Open Database and relaxing it with the learned potential PET-OMat"}, "ground_state": {"method": "r²SCAN", "program": "dft", "energy_above_hull_meV_per_atom": 50, "magnetic_order": "none"}, "notes_on_the_results": {"notes": ["The plasma frequency is 2.77 eV along b, 2.42 along a and 2.02 along c, with a root mean square of 2.42. On their own k-mesh, these sums have 1.26 states per eV and atom at the Fermi level.", "The resistivity times λ is 13.7 × 10⁻¹⁶ Ω m² along b, 17.8 along a and 21.8 along c, with a harmonic mean of 17.1."]}, "run_times": {"this_property": ["r²SCAN single point with band energies, 12 runs (16 atoms, 180 k-points): from 10 s (bands at 64 k-points) to 1.8 min (bands at 732 k-points) on 16 vCPUs, summing to 11 min.", "BoltzTraP2, band interpolation and Boltzmann transport, 5 runs (16 atoms): from 3 s (14 bands, 64 irreducible k-points) to 30 s (15 bands, 2,197 irreducible k-points) on 4 vCPUs (AMD EPYC), summing to 49 s.", "Together these used 2.9 vCPU-hours."]}}